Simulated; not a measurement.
{"formula": "ZrPd14Ag", "space_group": "P4/mmm", "property": "Bader charges", "method": {"name": "r²SCAN, with Bader's analysis of the density", "program": "our DFT code", "known_error": "In our tests on over 100 crystals, our DFT code's and VASP's mean charges of an element differed by 0.01 e in the median, and by about 0.3 e at most, in perchlorates, where our DFT code's match a calculation with all the electrons."}, "notes": ["Sites are numbered by element in the order of the structure's list, and are given only where an element's atoms differ by 0.05 e or more.", "A Bader charge is not an oxidation state: in a salt it's usually smaller, and in an alloy it also counts how the atoms share the space.", "Our own script averages the atoms' charges, and gives any maximum of the density on a bond between two like atoms of a non-metal or metalloid to those atoms.", "Electrons between the atoms, as in an electride, count as an atom's unless the density has a maximum there."], "structure": {"cell": {"a": 5.59, "c": 7.855}, "sites": [["Zr", "1a", 0, 0, 0], ["Pd", "1b", 0, 0, 0.5], ["Pd", "1d", 0.5, 0.5, 0.5], ["Pd", "2e", 0, 0.5, 0.5], ["Pd", "2f", 0, 0.5, 0], ["Pd", "8r", 0.248, 0.248, 0.2506], ["Ag", "1c", 0.5, 0.5, 0]], "relaxed_in": "r²SCAN", "starting_structure": "a calculated one from the Alexandria database"}, "values": {"mean_charges_e": {"Zr": 1.83, "Pd": -0.14, "Ag": 0.16}, "charges_of_unlike_sites_e": {"Pd1": 0.0, "Pd2": -0.05, "Pd3": -0.04, "Pd4": -0.27, "Pd5": -0.17}, "mean_basin_volumes_Å3": {"Zr": 12.1, "Pd": 15.6, "Ag": 14.8}}, "ground_state": {"method": "r²SCAN", "program": "our DFT code", "energy_above_hull_meV_per_atom": 20, "magnetic_order": "none"}, "run_times": {"this_property": ["Our DFT code, r²SCAN single point with Bader charges (16 atoms, 864 k-points): 41 s on 16 vCPUs (Intel Xeon)."]}}